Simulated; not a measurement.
{"property": "capture of carriers at a defect's level", "host": "silicon", "formula": "Si", "space_group": "Fd-3m", "defect": "Ge on a site of Si next to S on a site of Si", "symbol": "Ge_Si–S_Si", "level": "(+2/+1)", "series": ["Capture at the levels of Ge_Si–S_Si in silicon", "Capture at the (+2/+1) level of Ge_Si in silicon, alone and with a neighbouring defect", "Capture at the (+2/+1) level of S_Si in silicon, alone and with a neighbouring defect"], "method": "Every value is calculated by DFT, and not measured, in our plane-wave PAW DFT code. Each is under its method's name: the screened hybrid HSE06; DD-r²SCAN, which is r²SCAN with a share of 1/ε∞ = 0.089 of unscreened exact exchange; the middle-range hybrid HISS; or plain r²SCAN, whose gap is too narrow. The cell has 216 sites, on r²SCAN's lattice, with a shifted 2×2×2 k-mesh and smooth cutoffs centred on 300 eV (HSE06 and HISS) and 360 eV (DD-r²SCAN and r²SCAN). Each charge's start came from a search of many sites, shapes and spins in r²SCAN and HSE06, on an earlier build. HSE06 relaxed those starts. To find two states that a downhill path joins, one charge's structure is then given the other charge and relaxed. Each method relaxed both states at those spins, and followed each along the line through the minima, with closed shells kept unpolarised. Lower electronic states were searched for at both minima's structures, and not at the other points. The points take a looser SCF tolerance than the default, which moved a test's energy by under 0.2 meV. Where the carrier leaves its orbital on the defect, the difference of the two curves is extended as a straight line. Levels have Kumagai and Oba's correction (Phys. Rev. B 89, 195205), and count from that method's own band edges. Cross-sections follow Alkauskas, Yan and Van de Walle (Phys. Rev. B 90, 075202), on each method's anharmonic curves. All take HSE06's electron–phonon coupling with the bands within 26 meV of the edge, uncorrected for the cell's charge, and a point charge's Sommerfeld factor at HSE06's harmonic mean mass. That analysis is by our own code. There is no spin–orbit coupling, dispersion term, vibrational entropy or narrowing of the gap by vibrations.", "lab_check": {"result": "This kind missed most of the marks that were set before it was compared with measurements. Only its levels passed. The figures are HSE06's, mostly for Si, Ge and GaN, and no gate oxide or silicon nitride was checked.", "levels": "Passed in HSE06 and DD-r²SCAN, and missed in the other two. 55 of 57 were found, and missed by 0.13 eV on average (10% of the gap), and by up to 0.67. DD-r²SCAN's missed by 0.13, HISS's by 0.18 and r²SCAN's by 0.28. Differences within a host missed by 0.14 eV, which is 90% of their mean size, though those over 0.2 eV had the right sign in 93% of pairs. The only three in oxides (Ga₂O₃ and ZnO) were all about 0.4 eV too shallow (34 to 71% of their depth). HSE06's gaps of GaN and AlN are 8% too narrow, and the other hybrids' 5 to 16% too wide. Oxides' gaps may be further off.", "relaxation_energies": "Missed. 20 were too large by 0.17 eV on average (53% of the measured mean), as an offset and not a factor, and the other hybrids' were larger still. In GaN about 0.07 eV of that comes from how the measured ones are defined. Changes within a host were good to 28%, and those over 0.1 eV had the right sign in 96% of pairs. Ten phonon energies were 37% too low, largely as they leave out the ions beyond the cell.", "light": "Missed. All 16 energies were too low, by 0.45 eV on average (17%; DD-r²SCAN's missed by 12% and HISS's by 11%) and by up to 1.3 in ZnO, though changes over 0.2 eV within a host all had the right sign. Ten widths in GaN were within 11% on average, but their order was unreliable.", "cross_sections": "Missed badly. 30 of 44 got a value. The 16 that release under three times their relaxation energy were off by a median factor of 10, and by up to 10⁵. The other 14 were off by a median factor of about 6,000, and by up to 10¹⁰ or more, nearly all too low, as were all 7 at attractive centres.", "barriers": "Missed. The cross-sections' own had a value for only 11, which missed by 0.02 eV on average, or as much as their size. Of the 16 classical barriers on the curves, 8 were under 0.1 eV, and the rest were 0.12 to 2.3 eV. So a high barrier or a small cross-section here doesn't show that the real capture is slow."}, "known_error": "A random sample, of 69 levels of 25 defects, was repeated in HSE06 in a cell about twice as large, at one k-point. In gaps over 2 eV the levels moved by 0.3% of the gap on average, the relaxation energies by 1.5% of their mean and the barriers by 5% of theirs. In narrower gaps those were 1.3%, 7% and 27%, the last mostly in a few cases. Cross-sections typically moved under twofold, but at worst by over 10⁵ (in Ge). By the later, fuller set of those repeats, about one in nine distances between the minima, and one in seven Huang–Rhys factors, moved by 10% or more. Searching 26 crossings in all coordinates changed their barriers by about 20% of their mean, and lowered 5 by over 0.1 eV. In a small cell, VASP's HSE06 repeated 172 sums of the two relaxation energies to 0.3% of their mean in the wider gaps, and to 0.5% in the narrower. In one more it ended in another electronic state, and was 55% higher. A barrier that rests on an extended curve is rough. Searching 61 defects again, with three times the random moves, found a lower state at 7 of their 183 stable charges (4%).", "definitions": "Q is the mass-weighted distance along the straight line from the higher charge's minimum (x = 0) to the lower's (x = 1). A charge's relaxation energy is its energy at the other's structure above its own minimum. Its phonon energy is from the cell's curvature along Q about that minimum, and its Huang–Rhys factor counts the phonons in its relaxation. A barrier on the curves is the least classical energy at which the two states meet, with the carrier at its band's edge. Tunnelling or a crossing off the line can make a real activation energy far lower, and a repulsive centre's field adds to it. Marcus's is (released − λ)²/4λ, for the mean relaxation energy λ, where the two are within twofold. A capture is inverted if it releases more than the final charge's relaxation energy. Light's energies are vertical ones, between the level and that band's edge. They're given where they lie in the gap and both charges keep the carrier on the defect, and don't show that it glows. A width is at half height, for a Gaussian. It takes one vibration along the line for all those in the cell, and so is narrower than they would give wherever soft and stiff ones both take part. A cross-section is for direct capture by many phonons alone, into one final structure, and is the coefficient over √(3kT/m), with the density-of-states mass. It leaves out capture through excited or hydrogen-like states, other vibrations, Auger capture and light, so a real one can be far larger. The carrier is taken to be in its band, though many oxides trap holes by themselves. A host's atom between the sites, with an empty site beside it, has sometimes just swung aside by about 1 Å, with its bonds whole. A small v is a vacancy.", "notes_with_values_in_HSE06_unless_they_name_another_method": ["Some of these results are doubtful; see the notes after them."], "band_gap_eV": {"HSE06": 1.14, "DD-r²SCAN": 1.15, "HISS": 1.42, "r²SCAN": 0.77}, "level_above_valence_band_eV": {"HSE06": 0.51, "DD-r²SCAN": 0.42, "HISS": 0.67, "r²SCAN": 0.21}, "distance_between_the_minima_u½Å": {"HSE06": 1.96, "DD-r²SCAN": 2.04, "HISS": 2.34, "r²SCAN": 1.64}, "longest_move_of_an_atom_Å": {"HSE06": 0.17, "DD-r²SCAN": 0.19, "HISS": 0.24, "r²SCAN": 0.13}, "states": [{"charge": 2, "net_spin_μB": 0, "structure_in_HSE06": "One Ge lies on a 4-fold site of Si, with 3 Si at 2.40 Å and 1 S at 2.58 Å. One S lies on a 4-fold site of Si, with 3 Si at 2.39 Å and 1 Ge at 2.58 Å. Those two atoms are 2.58 Å apart.", "relaxation_energy_eV": {"HSE06": 0.15, "DD-r²SCAN": 0.17, "HISS": 0.24, "r²SCAN": 0.1}, "phonon_energy_meV": {"HSE06": 20, "DD-r²SCAN": 20, "HISS": 22, "r²SCAN": 19}, "Huang_Rhys_factor": {"HSE06": 7.5, "DD-r²SCAN": 8.3, "HISS": 11.0, "r²SCAN": 5.3}}, {"charge": 1, "net_spin_μB": 1, "structure_in_HSE06": "One Ge lies 0.31 Å from a 4-fold site of Si, with 3 Si at 2.36 Å and 1 S at 2.90 Å. One S lies on a 4-fold site of Si, with 3 Si at 2.33 Å and 1 Ge at 2.90 Å. Those two atoms are 2.90 Å apart.", "relaxation_energy_eV": {"HSE06": 0.07, "DD-r²SCAN": 0.09, "HISS": 0.17, "r²SCAN": 0.04}, "phonon_energy_meV": {"HSE06": 16, "DD-r²SCAN": 17, "HISS": 20, "r²SCAN": 14}, "Huang_Rhys_factor": {"HSE06": 4.4, "DD-r²SCAN": 5.0, "HISS": 8.4, "r²SCAN": 3.2}}], "electron_capture": {"reaction": "Ge_Si–S_Si(+2) + e⁻ → Ge_Si–S_Si(+1)", "centre": "attractive", "energy_released_eV": {"HSE06": 0.63, "DD-r²SCAN": 0.73, "HISS": 0.75, "r²SCAN": 0.56}, "barrier_rests_on_an_extended_curve_in": "HISS", "barrier_on_the_curves_eV": {"HSE06": "not found, as the level stops moving", "DD-r²SCAN": "not found, as the level stops moving", "HISS": "0.7 to over 2.5, by where the extension begins", "r²SCAN": "not found, as the level stops moving"}, "Marcus's_barrier_eV": {"DD-r²SCAN": 0.7, "HISS": 0.37}, "emitted_light_eV": {"HSE06": 0.56, "DD-r²SCAN": 0.64, "HISS": 0.58, "r²SCAN": 0.51}, "its_width_at_0_K_eV": {"HSE06": 0.04, "DD-r²SCAN": 0.04, "r²SCAN": 0.04}, "absorbed_light_that_frees_the_carrier_eV": {"HSE06": 0.78, "DD-r²SCAN": 0.9, "HISS": 0.98, "r²SCAN": 0.66}, "no_cross_section": "The curves give none."}, "hole_capture": {"reaction": "Ge_Si–S_Si(+1) + h⁺ → Ge_Si–S_Si(+2)", "centre": "repulsive", "energy_released_eV": {"HSE06": 0.51, "DD-r²SCAN": 0.42, "HISS": 0.67, "r²SCAN": 0.21}, "barrier_on_the_curves_eV": {"HSE06": 0.41, "DD-r²SCAN": 0.16, "HISS": 0.68, "r²SCAN": 0.03}, "Marcus's_barrier_eV": {"DD-r²SCAN": 0.17, "HISS": 0.27}, "emitted_light_eV": {"HSE06": 0.36, "DD-r²SCAN": 0.25, "HISS": 0.43, "r²SCAN": 0.11}, "its_width_at_0_K_eV": {"HSE06": 0.12, "DD-r²SCAN": 0.12, "HISS": 0.14}, "absorbed_light_that_frees_the_carrier_eV": {"HSE06": 0.58, "DD-r²SCAN": 0.51, "HISS": 0.84, "r²SCAN": 0.26}, "doubts_on_the_cross_section": "In HSE06 the capture releases over three times its relaxation energy, where one vibration gives far too little, and other routes usually take over.", "direct_multiphonon_cross_section_at_300_K_cm²": {"HSE06": 2e-20, "DD-r²SCAN": 4.5e-18, "HISS": 4.8e-22, "r²SCAN": 9.1e-17}, "its_range_among_the_hybrids_in_decades": 4.0, "in_HSE06": {"coupling_eV_per_u½Å": 0.0088, "coupling_taken_at": "Ge_Si–S_Si(+2)", "Sommerfeld_factor_at_300_K": 0.042, "coefficient_at_300_K_cm³_per_s": 3.1e-13, "cross_section_cm²": {"150 K": 1.3e-22, "450 K": 3.3e-19}, "its_activation_energy_near_300_K_eV": 0.19}}, "agreement_between_methods": {"the_level_lies": {"in the gap's lower half": "HSE06, DD-r²SCAN, HISS and r²SCAN"}, "the_electron's_capture_is": {"inverted": "HSE06, DD-r²SCAN, HISS and r²SCAN"}, "the_hole's_capture_is": {"inverted": "HSE06, DD-r²SCAN, HISS and r²SCAN"}, "range_of_λ_among_the_hybrids_as_percent_of_its_mean": 62}, "atoms_in_HSE06": {"orbital_that_takes_the_carrier": "By Löwdin's projections at x = 0.5 and one k-point, which can make like atoms differ, it has 34% on Ge1 (mostly p), 9% on S1 (mostly s), 6% on Si2 (mostly p) and 6% on Si1 (mostly p), and 10% on the half of the atoms that is furthest from the defect.", "bonds_and_near_distances_that_change_most_Å_from_+2_to_+1": ["Ge1–S1 2.581 → 2.896", "Si3–S1 2.393 → 2.330", "Si2–S1 2.393 → 2.330", "Si1–S1 2.392 → 2.330", "Si6–Ge1 2.397 → 2.357", "Si5–Ge1 2.397 → 2.357"], "columns": "atom | place at x = 0, in Å from the defect's middle | move to x = 1, in Å | moments at x = 0 and 1, in μB", "nearest_atoms": ["Ge1 | -0.74 0.74 0.74 | -0.09 0.09 0.09 | 0.00 0.35", "S1 | 0.74 -0.74 -0.74 | 0.10 -0.10 -0.10 | 0.00 0.07", "Si1 | -0.67 -2.11 -2.11 | 0.05 -0.02 -0.02 | 0.00 0.03", "Si2 | 2.11 0.67 -2.11 | 0.02 -0.05 -0.02 | 0.00 0.03", "Si3 | 2.11 -2.11 0.67 | 0.02 -0.02 -0.05 | 0.00 0.03", "Si4 | -2.06 2.05 -0.78 | -0.02 0.02 0.04 | 0.00 0.04", "Si5 | 0.78 2.06 2.06 | -0.04 0.02 0.02 | 0.00 0.04", "Si6 | -2.06 -0.78 2.05 | -0.02 0.04 0.02 | 0.00 0.04"]}, "curves_in_HSE06": {"columns": "x | Q in u½Å | the cell's energy in eV above its own minimum, of Ge_Si–S_Si(+2) | of Ge_Si–S_Si(+1). Brackets mark a point that the curve leaves out, as one charge's electrons are changing their state there or before it, and a dash one that wasn't obtained.", "points": ["-2.26 | -4.42 | 2.697 | 2.784", "-1.87 | -3.66 | 1.486 | 1.578", "-1.42 | -2.78 | 0.683 | 0.782", "-0.90 | -1.76 | 0.215 | 0.320", "0.00 | 0.00 | 0.000 | 0.070", "0.25 | 0.49 | 0.011 | 0.045", "0.50 | 0.98 | 0.042 | 0.024", "0.75 | 1.47 | 0.089 | 0.007", "1.00 | 1.96 | 0.151 | 0.000", "2.21 | 4.32 | 0.628 | 0.197", "3.07 | 6.02 | 1.154 | 0.603", "4.14 | 8.11 | 2.027 | 1.387", "5.32 | 10.42 | (3.286) | 2.578"]}, "host_crystal": {"primitive_cell_Å": ["0.0000 2.7221 -2.7221", "-2.7221 -2.7221 0.0000", "0.0000 2.7221 2.7221"], "supercell_matrix": [[-3, -6, -3], [-3, 0, 3], [-3, 0, -3]], "nearest_image_Å": 16.3, "means_over_directions_in_HSE06": {"optical_permittivity": 11.22, "static_permittivity": 11.2}, "masses_of_one_band_and_valley_in_HSE06": {"electron": {"density_of_states": 0.32, "harmonic_mean": 0.26}, "hole": {"density_of_states": 0.57, "harmonic_mean": 0.22}}}, "notes_on_the_results": {"notes_with_values_in_HSE06_unless_they_name_another_method": ["In HSE06, DD-r²SCAN and r²SCAN the level stops moving along the line before it reaches the conduction band. An excited state, which an extended curve may follow, or other motions could still take it there, so this doesn't show that electrons are captured slowly.", "In HSE06 and DD-r²SCAN the carrier moves to other atoms on the way to the conduction band, and the curves follow it. Its first orbital might still reach the band.", "In HISS the range of the electron's barrier includes an extension from a point at which two orbitals seem to mix, which tends to be too high.", "In HISS the curves leave out one or more points at or between the minima, from where the energy or slope breaks from their trend, so barriers beyond that are less sure."]}, "run_times": ["HSE06 relaxation and search for lower electronic states in our DFT code, 3 runs (216 atoms): 26 to 36 s each on one H100.", "HSE06 in our DFT code: both charges' relaxations, the points of both curves, and the searches for lower electronic states (216 atoms): 289 s on one H100.", "HSE06 relaxation of the perfect supercell, and band edges in the primitive cell, in our DFT code (216 atoms): 23 s on one H200.", "HSE06 electron–phonon couplings with the band edges in our DFT code (216 atoms): 233 s on one H100.", "DD-r²SCAN in our DFT code: both charges' relaxations, the points of both curves, and the searches for lower electronic states (216 atoms): 441 s on one H100.", "DD-r²SCAN relaxation of the perfect supercell, and band edges in the primitive cell, in our DFT code (216 atoms): 19 s on one H200.", "HISS in our DFT code: both charges' relaxations, the points of both curves, and the searches for lower electronic states (216 atoms): 301 s on one H100.", "HISS relaxation of the perfect supercell, and band edges in the primitive cell, in our DFT code (216 atoms): 29 s on one H100.", "r²SCAN in our DFT code: both charges' relaxations, the points of both curves, and the searches for lower electronic states (216 atoms): 2,693 s on 32 vCPUs (AMD EPYC 9755).", "r²SCAN relaxation of the perfect supercell, and band edges in the primitive cell, in our DFT code (216 atoms): 34 s on 32 vCPUs (AMD EPYC)."]}